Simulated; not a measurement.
{"formula": "AgAlSnS4", "space_group": "I-4", "property": "effective masses", "method": {"name": "r²SCAN without spin–orbit coupling or phonons, as the bare bands' conductivity masses, averaged over each edge's carriers at 300 K", "program": "The DFT code and BoltzTraP2 26.3.1", "known_error": "In our tests against HSE06 with spin–orbit coupling, r²SCAN's mean masses were 8% off for the electrons of 12 semiconductors and 13% off for the holes of nine, which were mostly too light."}, "notes": ["A carrier's mass is the harmonic mean over directions.", "The distance to the next band is the least at one k-point, among the states within 0.1 eV of the edge.", "Coordinates of k are in the reciprocal axes of the conventional cell.", "The remaining notes are on the crystal's structure and ground state.", "r²SCAN puts Cu's and Ag's filled d levels too high, so such a compound's gap is typically 0.6 to 1.1 eV too narrow, and can close."], "structure": {"cell": {"a": 5.787, "c": 10.107}, "sites": [["Ag", "2a", 0, 0, 0], ["Al", "2c", 0, 0.5, 0.25], ["Sn", "2b", 0, 0, 0.5], ["S", "8g", 0.2292, 0.2493, 0.3603]], "relaxed_in": "r²SCAN", "starting_structure": "a calculated one, made by putting other elements into a structure from the Materials Project or the Crystallography Open Database and relaxing it with the learned potential PET-OMat"}, "values": {"electron_mass_mₑ": 0.31, "electron_masses_by_direction_mₑ": {"in the ab plane": 0.28, "along c": 0.39}, "electron_density_of_states_mass_mₑ": 0.3, "effective_density_of_conduction_states_at_300_K_per_cm3": 4.1e+18, "conduction_bottom_at": "Γ", "distance_to_the_next_conduction_band_eV": 1.51, "hole_mass_mₑ": 2.5, "hole_masses_by_direction_mₑ": {"in the ab plane": 2.4, "along c": 3.0}, "hole_density_of_states_mass_mₑ": 6.7, "effective_density_of_valence_states_at_300_K_per_cm3": 4.3e+20, "valence_top_at": "near k = (0.09, 0.33, 1)", "distance_to_the_next_valence_band_eV": 0.19}, "ground_state": {"method": "r²SCAN", "program": "dft", "energy_above_hull_meV_per_atom": 28, "magnetic_order": "none"}, "run_times": {"this_property": ["r²SCAN single point with band energies, 3 runs (7 atoms, 4×4×4 k-mesh): from 7 s (bands at 1 k-point) to 12 s (bands at 49 k-points) on 4 vCPUs (AMD EPYC), summing to 30 s.", "r²SCAN single point with band energies, 4 runs (7 atoms, 4×4×4 k-mesh): from 9 s (bands at 257 k-points) to 11 s (bands at 285 k-points) on 16 vCPUs (AMD EPYC), summing to 40 s.", "BoltzTraP2, band interpolation and Boltzmann transport (7 atoms, 4 bands, 599 irreducible k-points): 22 s on 4 vCPUs (AMD EPYC).", "Together these used 14 vCPU-minutes."]}}